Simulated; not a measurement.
{"material": "amorphous Ta₅₁Ba₂₅Si₁₇Zr₇ oxide", "family": "optical oxide films and glasses", "design": {"base": "Ta", "second": "Si", "second_percent": 17, "third": "Ba", "third_percent": 25, "fourth": "Zr", "fourth_percent": 7}, "nominal_atomic_percent": {"Ba": 8.32, "O": 66.72, "Si": 5.66, "Ta": 16.97, "Zr": 2.33}, "method": "One cell of this glass, which learned potentials quenched from the melt and DFT then relaxed. One cell's values scatter about the glass's. Springs kept the hot anions from pairing. So fast a quench leaves more disorder than a real glass has, and the composition may really crystallise or unmix. VASP then calculated the cells in r²SCAN+rVV10 at one k-point, without spin. A learned potential proposes how the ions follow a strain or a field, and directions in which it slides are pinned. That can leave one cell's modulus a fifth too high. The moduli are Voigt's averages, an upper bound. Neighbours are counted within 1.32 times the cation's usual distance to its three nearest anions, and their means are over the cations. The mean bond length averages each kind of bond's median. The formation energy is from the elements' crystals and molecules, with no correction. The electrons' responses are plain r²SCAN's. The spectrum is of independent electrons on a finer mesh, with the empty bands raised by HSE06's shift. Tauc's line is fitted where α is 30,000 to 200,000 per cm, and no gap is given where it ends well below the cells' lowest transitions. The index is at 633 nm, from ε∞ in a finite field, with that spectrum's dispersion.", "check_against_measurements": {"summary": "Against measurements on dense films and bulk glasses of oxides and oxynitrides, this method's mean error, and its root-mean-square error in a change, were: density 1% low and 5% (45 cases); Young's modulus 18% low and 21% (29 cases); index 1% high and 3% (34 cases); dielectric constant κ 3% low and 37% (76 cases); Tauc gap 13% low and 23% (31 cases, and 1 with no value). Over amorphous materials of all sorts, they were 1% high and 2% for 50 bond lengths, and 1% high and 13% for 53 coordination numbers. No formation energy or thermal conductivity was compared.", "properties": {"density": {"bar": "met", "least_change_taken_as_resolved": "12%"}, "Young's modulus": {"bar": "missed, with an error in a change of 21% (23% among films), against a bar of 11% and 64% for predicting no change", "least_change_taken_as_resolved": "26%"}, "refractive index": {"bar": "missed, with an error in a change of 4.1% among films, against a bar of 3.5% and 19% for predicting no change", "least_change_taken_as_resolved": "7%"}, "dielectric constant κ": {"bar": "missed, with an error in a change of 37% (45% among films), against a bar of 15% and 90% for predicting no change", "least_change_taken_as_resolved": "57%"}, "Tauc gap": {"bar": "missed, with an error in a change of 23%, against a bar of 9% and 39% for predicting no change", "least_change_taken_as_resolved": "26%"}, "mean bond length": {"bar": "missed, with an error in a change of 2.7% among films, against a bar of 2% and 22% for predicting no change", "least_change_taken_as_resolved": "4%"}, "mean coordination number": {"bar": "missed, with an error in a change of 13% (15% among films), against a bar of 10% and 69% for predicting no change", "least_change_taken_as_resolved": "17%"}}}, "atoms_in_the_cell": {"Ba": 8, "O": 64, "Si": 6, "Ta": 16, "Zr": 2}, "density_g_per_cm3": 6.031, "youngs_modulus_gpa": 64.345, "mean_coordination": 5.906, "mean_bond_length_angstrom": 2.226, "formation_energy_ev_per_atom": -3.172, "bulk_modulus_gpa": 54.057, "shear_modulus_gpa": 24.717, "failures": [], "structure_from_the_learned_potential": {"cubic_cell_side_angstrom": 11.388, "positions_angstrom": {"Ba": [[9.75, 5.369, 11.379], [3.137, 8.471, 5.444], [7.264, 8.584, 2.819], [11.185, 2.464, 4.405], [1.713, 4.319, 7.069], [4.375, 0.886, 5.902], [7.594, 1.439, 1.68], [2.587, 3.621, 0.219]], "O": [[7.412, 0.243, 10.536], [4.038, 8.313, 8.188], [1.859, 4.348, 2.572], [7.93, 4.181, 5.24], [9.292, 0.645, 3.585], [0.039, 8.585, 4.244], [2.863, 6.065, 8.902], [4.373, 6.153, 6.733], [9.254, 3.924, 7.667], [9.664, 7.922, 6.612], [7.086, 2.857, 10.416], [11.222, 11.206, 5.553], [4.22, 8.345, 10.839], [10.57, 5.561, 6.418], [2.312, 7.192, 2.63], [0.89, 7.59, 6.629], [3.602, 2.657, 7.519], [5.674, 9.994, 9.392], [6.472, 3.989, 7.606], [0.607, 5.877, 4.227], [2.286, 11.016, 6.945], [3.368, 10.613, 4.097], [9.199, 6.64, 4.149], [6.286, 8.388, 5.471], [7.321, 10.662, 6.597], [9.24, 1.604, 5.946], [7.706, 8.677, 8.373], [10.063, 6.872, 8.913], [6.179, 5.196, 0.051], [9.473, 9.677, 10.283], [0.791, 5.11, 10.122], [0.848, 10.093, 0.014], [1.061, 7.83, 9.474], [5.506, 6.26, 9.084], [2.142, 0.916, 0.786], [7.538, 6.446, 6.732], [7.878, 6.111, 1.929], [3.0, 1.655, 9.891], [4.993, 7.178, 1.852], [0.55, 2.068, 6.955], [2.291, 2.808, 4.918], [3.062, 10.302, 9.635], [4.566, 3.704, 9.749], [2.404, 6.643, 0.087], [11.02, 9.982, 7.969], [4.423, 4.279, 2.044], [0.571, 0.595, 9.311], [3.192, 9.731, 1.595], [7.919, 1.548, 8.3], [7.182, 8.774, 0.102], [0.877, 0.057, 3.037], [9.743, 4.02, 2.771], [6.301, 5.871, 3.913], [3.605, 1.702, 2.89], [5.431, 1.329, 8.979], [9.791, 9.88, 1.926], [6.783, 1.711, 5.653], [4.977, 3.616, 4.934], [6.714, 11.315, 3.622], [3.178, 5.464, 4.374], [8.776, 9.708, 4.828], [7.025, 3.798, 2.492], [8.085, 5.353, 9.368], [10.787, 7.52, 0.574]], "Si": [[4.221, 6.683, 8.248], [4.139, 2.34, 8.959], [4.28, 9.263, 9.516], [1.687, 6.421, 10.023], [6.944, 1.477, 9.568], [1.959, 5.774, 3.344]], "Ta": [[9.065, 5.818, 7.652], [7.923, 0.254, 4.979], [8.031, 2.718, 6.799], [8.352, 4.947, 3.474], [1.895, 0.114, 10.469], [3.429, 7.91, 1.142], [7.504, 9.687, 10.004], [0.618, 0.266, 7.247], [5.953, 5.35, 1.904], [10.768, 7.041, 5.098], [7.757, 8.822, 6.434], [11.215, 8.185, 8.041], [2.677, 0.021, 2.592], [10.584, 9.285, 0.346], [6.349, 4.616, 9.601], [3.514, 3.519, 3.775]], "Zr": [[10.627, 10.41, 3.845], [5.981, 5.21, 5.803]]}}, "structure_relaxed_by_dft": {"cubic_cell_side_angstrom": 11.391, "positions_angstrom": {"Ba": [[9.757, 5.345, 11.376], [3.183, 8.458, 5.439], [7.282, 8.586, 2.821], [11.182, 2.461, 4.409], [1.693, 4.324, 7.061], [4.355, 0.905, 5.897], [7.593, 1.428, 1.684], [2.589, 3.621, 0.22]], "O": [[7.414, 0.24, 10.537], [4.027, 8.311, 8.187], [1.872, 4.368, 2.57], [7.924, 4.18, 5.24], [9.29, 0.632, 3.583], [0.035, 8.588, 4.232], [2.86, 6.055, 8.904], [4.377, 6.151, 6.731], [9.256, 3.932, 7.671], [9.667, 7.931, 6.622], [7.103, 2.867, 10.399], [11.209, 11.196, 5.568], [4.219, 8.345, 10.838], [10.575, 5.568, 6.426], [2.305, 7.219, 2.628], [0.896, 7.61, 6.621], [3.584, 2.663, 7.536], [5.671, 9.998, 9.385], [6.482, 3.983, 7.611], [0.612, 5.88, 4.233], [2.283, 11.044, 6.965], [3.344, 10.628, 4.111], [9.199, 6.641, 4.152], [6.256, 8.399, 5.464], [7.312, 10.657, 6.613], [9.232, 1.597, 5.935], [7.716, 8.663, 8.378], [10.094, 6.87, 8.913], [6.204, 5.197, 0.046], [9.473, 9.668, 10.29], [0.791, 5.105, 10.139], [0.85, 10.084, 0.018], [1.076, 7.83, 9.481], [5.502, 6.264, 9.093], [2.103, 0.924, 0.8], [7.54, 6.461, 6.718], [7.887, 6.11, 1.924], [3.041, 1.64, 9.928], [4.999, 7.175, 1.858], [0.52, 2.076, 6.952], [2.289, 2.826, 4.912], [3.052, 10.303, 9.631], [4.578, 3.707, 9.756], [2.423, 6.627, 0.096], [11.017, 10.001, 7.997], [4.439, 4.271, 2.037], [0.57, 0.628, 9.326], [3.216, 9.757, 1.592], [7.961, 1.535, 8.302], [7.17, 8.782, 0.113], [0.868, 0.062, 3.046], [9.76, 4.021, 2.762], [6.316, 5.874, 3.909], [3.605, 1.712, 2.881], [5.454, 1.339, 8.966], [9.802, 9.857, 1.929], [6.776, 1.705, 5.683], [4.98, 3.618, 4.932], [6.706, 11.324, 3.63], [3.192, 5.488, 4.368], [8.764, 9.707, 4.842], [7.037, 3.796, 2.491], [8.09, 5.377, 9.364], [10.804, 7.491, 0.561]], "Si": [[4.216, 6.679, 8.248], [4.149, 2.336, 8.967], [4.27, 9.266, 9.514], [1.694, 6.417, 10.038], [6.967, 1.477, 9.558], [1.963, 5.797, 3.342]], "Ta": [[9.063, 5.835, 7.663], [7.918, 0.253, 4.996], [8.033, 2.728, 6.807], [8.362, 4.946, 3.469], [1.892, 0.118, 10.481], [3.436, 7.92, 1.14], [7.496, 9.687, 10.009], [0.608, 0.271, 7.261], [5.963, 5.36, 1.897], [10.776, 7.046, 5.105], [7.741, 8.81, 6.436], [11.23, 8.197, 8.049], [2.673, 0.026, 2.59], [10.593, 9.261, 0.343], [6.352, 4.617, 9.598], [3.519, 3.534, 3.763]], "Zr": [[10.631, 10.412, 3.843], [5.982, 5.212, 5.793]]}}, "run_times": ["melt and quench on the learned potential PET-MAD-S 1.6 (with VASP's single points, to correct its pressure), 6 runs (96 to 103 atoms): 7,665 to 8,490 s each on 4 vCPUs (AMD EPYC).", "r²SCAN+rVV10 relaxation in VASP, 6 runs (96 to 103 atoms): 441 to 2,565 s each on 16 vCPUs (AMD EPYC).", "r²SCAN response to a field in VASP, 4 runs (96 to 103 atoms): 2,294 to 2,976 s each on 16 vCPUs (AMD EPYC).", "r²SCAN+rVV10 force constants in VASP, 4 runs (96 to 103 atoms): 744 to 1,213 s each on 16 vCPUs (AMD EPYC).", "r²SCAN+rVV10 elastic constants in VASP, 6 runs (96 to 103 atoms): 1,038 to 4,842 s each on 16 vCPUs (AMD EPYC, Intel Xeon).", "HSE06 levels in VASP, 4 runs (96 to 103 atoms): 330 to 444 s each on 16 vCPUs (AMD EPYC).", "r²SCAN optical spectrum in VASP, 4 runs (96 to 103 atoms): 500 to 1,255 s each on 16 vCPUs (AMD EPYC)."]}